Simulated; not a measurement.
{"formula": "Zr2NiPdCu2In2", "space_group": "P-4m2", "property": "surface energy and work function", "of": {"face": "(1 0 1)", "terminations": ["2 In, with NiPd at 0.93 Å beneath it as cut", "2 Cu, with 2 Zr at 0.93 Å beneath it as cut"]}, "method": {"name": "r²SCAN on a slab", "program": "dft", "known_error": "In our r²SCAN tests, work functions were 0.2 eV too low on average and up to 0.7 (37 faces of 16 crystals), and five elements' mean surface energies within 21% of measurement; compounds' are untested."}, "notes": ["The slab has no spin, so any moment that Ni would take up at the face is left out.", "The surface stress is rough: in our test on one face of a metal, it went from 0.8 to 1.9 N/m with the mesh and the thickness.", "The slab's two sides differ, so its energy and stress are their means, and any pair of numbers is in the order of the terminations.", "The slab is bare and stoichiometric. A learned potential (PET-OMat) chose its cut and starting positions, from which r²SCAN relaxed it, with its middle held. A reconstruction may have been missed, and no other thickness was tried."], "values": {"mean_surface_energy_J_per_m2": 1.77, "work_function_eV": [4.16, 4.34], "mean_tensile_surface_stress_averaged_over_directions_N_per_m": 1.1, "outer_atoms_move_out_from_slab_middle_A": [{"In": -0.1}, {"Cu": -0.3}]}, "structure": {"cell": {"a": 4.518, "c": 6.45}, "sites": [["Zr", "2g", 0, 0.5, 0.2393], ["Ni", "1a", 0, 0, 0], ["Pd", "1c", 0.5, 0.5, 0.5], ["Cu", "1b", 0.5, 0.5, 0], ["Cu", "1d", 0, 0, 0.5], ["In", "2g", 0, 0.5, 0.7555]], "relaxed_in": "r²SCAN", "starting_structure": "a calculated one from the Open Quantum Materials Database", "slab": {"atoms": 24, "thickness_A": 11.1, "surface_cell": {"a": 4.52, "b": 7.87, "gamma": 90.0}}}, "ground_state": {"method": "r²SCAN", "program": "dft", "energy_above_hull_meV_per_atom": 4, "magnetic_order": "none"}, "notes_on_the_results": {"notes": ["The cut breaks 16.9 Cu–In (2.75 to 2.80 Å), 16.9 Zr–In (3.12 to 3.33 Å), 8.4 Ni–Cu (3.19 to 3.23 Å), 8.4 Pd–Cu (3.19 to 3.23 Å), 5.6 Zr–Cu (2.74 to 2.82 Å), 2.8 Ni–In (2.75 Å), 2.8 Pd–In (2.80 Å), 2.8 Zr–Ni (2.74 Å) and 2.8 Zr–Pd (2.82 Å) bonds per nm², for the two new faces together.", "Another cut of this face gives 1.73 J/m², as the mean of its two sides."]}, "run_times": {"this_property": ["The learned potential PET-OMat, first guess at the structure, which DFT may not use (8 atoms): 6 s on 4 vCPUs (Intel Xeon).", "The learned potential PET-OMat, screening and relaxations of candidate slabs, 4 runs (at most 112 atoms): from 16 s (1 face) to 3.0 min (13 faces) on 16 vCPUs, summing to 4.1 min.", "r²SCAN relaxation in a fixed cell, 6 runs (cell with vacuum): from 38 s (16 atoms, 64 k-points, 3 steps) to 90 s (24 atoms, 40 k-points, 5 steps) on 16 vCPUs (Intel Xeon), summing to 6.5 min.", "r²SCAN single point, 8 runs: from 13 s (16 atoms, 891 k-points) to 68 s (24 atoms, 108 k-points, cell with vacuum) on 16 vCPUs, summing to 6.1 min.", "r²SCAN single point, 3 runs (8 atoms): from 62 s (1,584 k-points) to 2.5 min (1,512 k-points) on 4 vCPUs (Intel Xeon), summing to 5.2 min.", "Together these used 4.8 vCPU-hours.", "These runs were for 6 cuts of its faces together."]}}